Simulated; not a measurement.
{"formula": "Mg2Cd3TeS4", "space_group": "I-4m2", "property": "point defect", "of": {"defect": "F on Te's site"}, "method": {"name": "r²SCAN+rVV10 supercell at one k-point, searched from several starting structures in PBEsol, corrected for its size, and set against HSE06's band edges", "program": "VASP 6.6.1, with our DFT code for the band edges and the permittivity, and pydefect 0.10.1 for the correction"}, "notes": ["Charges from +1 to −1 were calculated, in a supercell of 90 atoms whose images lie 12.6 Å apart. There, at one mean-value k-point, away from Γ, VASP relaxed twelve defect structures with PBEsol, and then, with r²SCAN+rVV10, the best at each charge that the defect held. A relaxation stops, often at its first step in the second functional, once it is predicted to gain under 4 meV more in the first or 8 meV in the second, and that gain is counted. One that runs out of steps may have up to 50 meV left. The size correction (after Kumagai and Oba) uses a static permittivity of 8.2 to 8.3 by axis.", "Only the nearest neighbours are listed, so longer bonds may be left out.", "The remaining notes are on the crystal's structure and ground state.", "The gap in r²SCAN+rVV10 is typically 20 to 30% too narrow, by our tests."], "caution": "Some of these results are doubtful; see the notes after them.", "values": {"host_band_gap_eV": 1.77, "stable_charges": null, "transition_levels": [{"charges": "+1/0", "above_valence_band_eV": null, "below_conduction_band_eV": null}, {"charges": "0/-1", "above_valence_band_eV": null, "below_conduction_band_eV": null}], "formation_energy_with_fermi_level_at_valence_band_top_eV": {"+1": 1.09, "0": null, "-1": 2.94}, "formation_energy_with_fermi_level_in_mid_gap_eV": null, "growth_for_these_energies": {"favours_the_defect": "most", "chemical_potentials_from_elements_at_0_K_eV": {"F": -4.89, "Te": -1.03}, "in_equilibrium_with": ["the phases into which the crystal would decompose, in its place", "elemental Cd", "solid CdS from the Materials Project", "solid CdTe from the Materials Project", "solid MgS from the Materials Project", "solid MgF₂ from the Materials Project"]}, "unpaired_electrons": {"+1": 0, "0": 1, "-1": 0}}, "structure": {"cell": {"a": 4.211, "c": 28.906}, "sites": [["Mg", "4e", 0, 0, 0.4066], ["Cd", "2a", 0, 0, 0], ["Cd", "4e", 0, 0, 0.1875], ["Te", "2c", 0, 0.5, 0.25], ["S", "4f", 0, 0.5, 0.0495], ["S", "4f", 0, 0.5, 0.6375]], "relaxed_in": "r²SCAN+rVV10", "starting_structure": "a calculated one, made by putting other elements into a structure from the Materials Project or the Crystallography Open Database and relaxing it with the learned potential PET-OMat"}, "ground_state": {"method": "r²SCAN+rVV10", "program": "our DFT code", "energy_above_hull_meV_per_atom": 51, "magnetic_order": "none"}, "notes_on_the_results": {"notes": ["Aligned by the mean electrostatic potential, HSE06's valence-band top lies 0.26 eV below r²SCAN+rVV10's, and its conduction-band bottom 0.18 eV above r²SCAN+rVV10's, whose gap is 1.33 eV with the supercell's settings. These values leave out spin–orbit coupling, which narrows the ground state's gap by 0.09 eV. Unless it is said below, a deep level stays put while those edges move, so its depth changes by that edge's shift.", "The charges' crossing (+1/−1) lies 0.93 eV above the valence-band top.", "At a charge of +1, it has 2 Cd at 2.20 Å, where Te had 4 Cd at 2.77 Å (of which 2 Cd are now 3.63 to 3.68 Å away), and lies 0.8 Å off the site. At a charge of −1, it has 2 Cd at 2.16 Å, where Te had 4 Cd at 2.77 Å (of which 2 Cd are now 3.23 Å away), and lies 1.3 Å off the site, and 2 Cd atoms have moved 0.8 Å towards the defect's site. At a charge of 0 the defect has the localised electron. It is shared by two Cd, which close from 3.89 to 3.10 Å and hold 22% of its orbital each.", "These energies put the crystal 51 meV per atom above its competing phases of other formulas, so it is taken as level with them, which narrows the chemical potentials' range or fixes them.", "The following capture's numbers are only for information, and aren't settled, since the energy of one of its two charges isn't. At a charge of 0 the defect can capture a hole from the valence-band top, which frees 0.79 eV. The atoms then rearrange, by 11.7 amu^½ Å in mass-weighted distance, and give 0.96 eV to phonons, which is more than that, so it gives off no light. Of that relaxation, 0.10 eV is the correction for the cell's size, mostly for the ions' polarisation beyond it. The motion and its forces are only those within the cell. An atom moves by 1.5 Å or more, so that distance is too long if a like site lies nearer. By the forces that set off that motion, the phonons' mean energy is 18 meV, and so the Huang–Rhys factor is 54. The two states' parabolas cross 0.01 eV up, which is the classical barrier to capture without light. Any error in HSE06's gap passes into these energies.", "Not every starting structure settled in the search for a distortion that traps an electron at a charge of +1, so a lower state at a charge of 0 may have been missed.", "At a charge of 0 the electron is loosely trapped. In our tests such ones came out up to 1.1 eV deeper than in HSE06, so that charge's energy and levels aren't settled. That charge may be the lowest in mid-gap, so the energy there isn't settled.", "These numbers aren't settled, and are only for information. The charges that came out stable are +1, 0 and −1. With the Fermi level at the valence-band top, the formation energy came out at 1.88 eV at a charge of 0. A localised carrier's energy is from an orbital of the distorted cell without it, and moves with its band edge from r²SCAN to HSE06. Counted from the valence-band top, the runs put the level (+1/0) at 0.79 eV and the level (0/−1) at 1.06 eV. In mid-gap the formation energy came out at 1.88 eV.", "F₂ is taken as no richer than at 1000 K and 1 bar, and all else is at 0 K. No growth is in equilibrium with so unstable a crystal. Its own atoms' chemical potentials are on average 0.05 eV higher than those that are used, and one element's may be many times that, which would shift the formation energies, but not the levels."], "on_the_method": {"known_error": "Twenty donors' levels were 0.15 eV from measured ones on average, but the seven deeper than 0.1 eV were 0.4 off and the worst 1.4; formation energies were 0.5 eV off for Schottky and Frenkel pairs, nearly all in halides, and a like calculation of neutral oxygen vacancies was 0.8 eV off."}}, "run_times": {"this_property": ["Our DFT code, r²SCAN single point, 2 runs (10 atoms): 8 s (49 k-points) and 33 s (243 k-points) on 4 vCPUs (Intel Xeon).", "Our DFT code, r²SCAN single point with band energies, 2 runs (10 atoms, 49 k-points): 5 s (bands at 8 k-points) and 15 s (bands at 34 k-points) on 4 vCPUs (AMD EPYC).", "Our DFT code, HSE06 single point with band energies (10 atoms, 81 k-points, bands at 1 k-point): 97 s on 16 vCPUs (AMD EPYC).", "Our DFT code, r²SCAN single point with band energies (10 atoms, 81 k-points, bands at 4 k-points): 11 s on 4 vCPUs (AMD EPYC).", "Our DFT code, r²SCAN DFPT Γ-point phonons, permittivity and Born charges with their ground state (10 atoms, 81 k-points, 200-point k-mesh for the density and further k-points of its own for the field's response): 67 s on 16 vCPUs (AMD EPYC).", "pydefect, finite-size charge corrections, 17 runs: 2 to 5 s each on 4 vCPUs (AMD EPYC), summing to 52 s.", "Its runs, timed or not, include those on the perfect crystal, and any on an element, but not those behind its hull of competing phases."]}}